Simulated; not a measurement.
{"formula": "La2Au3Ga6", "space_group": "P-62m", "property": "plasma frequency and Fermi velocity", "method": {"name": "r²SCAN", "program": "The DFT code and BoltzTraP2 26.3.1", "known_error": "In our tests on 28 metals, its plasma frequencies missed the measured ones by 13% in the median and were mostly too high, most of all in the magnets Fe and FeSn, at 1.7 and 2.6 times the measured."}, "notes": ["BoltzTraP2 interpolated the bands from 96 irreducible k-points. The sums over the Fermi surface are at 300 K, without spin–orbit coupling. The plasma frequency is Drude's, unscreened. All electrons are taken to have one mean free path λ, which isn't calculated. Correlations that make electrons heavier are left out."], "structure": {"cell": {"a": 7.822, "c": 4.356}, "sites": [["La", "2c", "1/3", "2/3", 0], ["Au", "3g", 0.3629, 0, 0.5], ["Ga", "3f", 0.189, 0, 0], ["Ga", "3g", 0.6914, 0, 0.5]], "relaxed_in": "r²SCAN", "starting_structure": "a calculated one from the Alexandria database"}, "values": {"plasma_frequency_eV": 3.24, "rms_fermi_velocity_1e5_m_per_s": 4.11, "resistivity_times_mean_free_path_1e-16_ohm_m2": 23.1, "lowest_plasma_frequency_eV": 2.87, "highest_plasma_frequency_eV": 3.87, "resistivity_times_mean_free_path_along_best_axis_1e-16_ohm_m2": 14.5, "resistivity_times_mean_free_path_along_worst_axis_1e-16_ohm_m2": 33.0}, "ground_state": {"method": "r²SCAN", "program": "dft", "energy_above_hull_meV_per_atom": 54, "magnetic_order": "none"}, "notes_on_the_results": {"notes": ["The plasma frequency is 2.87 eV in the ab plane and 3.87 along c, with a root mean square of 3.24. On their own k-mesh, these sums have 0.50 states per eV and atom at the Fermi level.", "The resistivity times λ is 33.0 × 10⁻¹⁶ Ω m² in the ab plane and 14.5 along c, with a harmonic mean of 23.1."]}, "run_times": {"this_property": ["r²SCAN single point with band energies (11 atoms, 225 k-points, bands at 42 k-points): 36 s on 4 vCPUs (AMD EPYC).", "r²SCAN single point with band energies, 2 runs (11 atoms, 225 k-points): 16 s (bands at 96 k-points) and 50 s (bands at 320 k-points) on 16 vCPUs (AMD EPYC).", "BoltzTraP2, band interpolation and Boltzmann transport, 2 runs (11 atoms, 7 bands): 7 s (42 irreducible k-points) and 8 s (96 irreducible k-points) on 4 vCPUs (AMD EPYC).", "Together these used 21 vCPU-minutes."]}}